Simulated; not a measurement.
{"formula": "Y2MgCo2", "space_group": "C2/c", "property": "relaxed structure and formation energy", "method": {"name": "r²SCAN", "program": "dft", "known_error": "On magnetic metals in our tests, it missed measured formation enthalpies by 0.08 eV per atom and volumes by 2% on average. Its competing phases and elements may have used any of our builds. Put on one zero, their energies agreed within 0.13 meV per atom in nine of ten, but about one magnetic run in fifty ended in another state."}, "notes": ["A learned potential took the relaxation's first steps, and DFT finished it. No distortion of lower symmetry was looked for, except any that an order of spins or orbitals brings, so the crystal may be unstable against one.", "The hull is built from a list of measured and predicted phases of these elements, in the same method. Most of those were relaxed by a learned potential and then loosely by DFT, which in a few left the potential's cell as it was.", "In our tests the cohesive energies of 22 transition metals missed by 0.4 eV per atom on average, and a compound carries its elements' errors in proportion.", "The states at the Fermi level are averaged over about 0.1 eV.", "The formation energy is relative to hcp Y (ferromagnetic in r²SCAN, unlike the real metal; the moments lower that metal by about 40 meV per Y atom), hcp Mg and ferromagnetic fcc Co (lower in r²SCAN than its usual form).", "r²SCAN puts the magnetic metals Cr, Fe and Co too low in energy beside many of their compounds, so one that has been made can seem unstable, most of all where that element is among its competing phases. In our tests, the formation energies of CoSb, Co₂P, Zr₂Co, HfCo₂, FeGe, FeSi and Cr₃Si lay about 0.1 to 0.2 eV per atom above measured ones, but those of Pt's alloys with Cr or Fe (CrPt₃, FePt, FePt₃ and Fe₃Pt) lay about as far below.", "r²SCAN can give a metal moments that are too large, or that the real one lacks, and can choose the wrong order."], "structure": {"cell": {"a": 10.118, "b": 5.549, "c": 7.579, "beta": 104.2}, "sites": [["Y", "8f", 0.149, 0.1422, 0.1468], ["Mg", "4e", 0, 0.6212, 0.25], ["Co", "8f", 0.1553, 0.3405, 0.5071]], "relaxed_in": "r²SCAN", "before_relaxation": {"source": "a calculated one from the Alexandria database", "space_group": "C2/c", "cell": {"a": 9.914, "b": 5.431, "c": 7.676, "beta": 104.98}, "sites": [["Y", "8f", 0.1472, 0.1479, 0.1463], ["Mg", "4e", 0, 0.6296, 0.25], ["Co", "8f", 0.1517, 0.3426, 0.5074]]}}, "values": {"formation_energy_eV_per_atom": -0.043, "energy_above_hull_meV_per_atom": 82, "cohesive_energy_eV_per_atom": 3.92, "band_gap_eV": 0.0, "states_at_fermi_level_per_eV_per_atom": 0.38, "unenhanced_sommerfeld_coefficient_mJ_per_K2_per_mol_of_atoms": 0.89, "density_g_per_cm3": 5.15, "volume_Å3_per_atom": 20.63, "magnetic_order": "antiferromagnetic", "kind_of_order_is_decided_in_this_method": true, "net_moment_μB_per_formula_unit": 0.0, "dimensions_of_bonding": 3, "is_polar": false, "nearest_neighbours_Å": {"Co–Co": 2.19, "Mg–Co": 2.68, "Y–Co": 2.87}, "neighbours": {"Y": "6 Co at 2.87 to 3.21 Å, 4 Mg at 3.24 to 3.45 Å and 5 Y at 3.57 to 3.72 Å", "Mg": "4 Co (2 at 2.68 and 2 at 2.71 Å) and 8 Y at 3.24 to 3.45 Å", "Co": "1 Co at 2.19 Å, 2 Mg at 2.68 and 2.71 Å and 6 Y at 2.87 to 3.21 Å"}, "lowest_mixture_of_other_formulas": [{"formula": "Y3Co8", "space_group": "Im-3m", "share_of_atoms": 0.44, "formation_energy_eV_per_atom": -0.14, "structure_is_by_analogy": true}, {"formula": "YMg", "space_group": "Pm-3m", "share_of_atoms": 0.4, "formation_energy_eV_per_atom": -0.112, "structure_is_from": "the Materials Project"}, {"formula": "YCo", "space_group": "R-3m", "share_of_atoms": 0.16, "formation_energy_eV_per_atom": -0.116, "structure_is_from": "the Materials Project"}], "energy_above_that_mixture_meV_per_atom": 82}, "notes_on_the_results": {"notes": ["Another structure of this formula, one built by analogy with a form of Y₂Co₂Cd, in space group Cmmm, lies 78 meV per atom below the crystal. That structure has a formation energy of −0.121 eV per atom and 21.7 Å³ per atom, and is listed with 5 atoms in its primitive cell. On its own mesh of k-points, that structure's gap is zero in r²SCAN."]}, "run_times": {"relaxation_and_ground_state": ["The learned potential PET-OMat, first guess at the structure, which DFT may not use (10 atoms): 11 s on 4 vCPUs (AMD EPYC).", "r²SCAN single point, 2 runs (10 atoms): 12 s (200 k-points, light settings) and 15 s (64 k-points, spin-polarised) on 4 vCPUs (AMD EPYC).", "r²SCAN single point, 12 runs (spin-polarised): from 9 s to 32 s (both of those: 10 atoms, 200 k-points, light settings) on 16 vCPUs, summing to 3.3 min.", "r²SCAN relaxation, 2 runs (10 atoms, 200 k-points, spin-polarised): 29 s (8 steps) and 36 s (5 steps) on 16 vCPUs (AMD EPYC).", "r²SCAN single point (20 atoms, 120 k-points, spin-polarised, light settings): 75 s on 16 vCPUs (AMD EPYC).", "r²SCAN single point with band energies (10 atoms, 450 k-points, bands at 580 k-points, spin-polarised): 58 s on 16 vCPUs (AMD EPYC).", "Together these used 1.8 vCPU-hours."]}}